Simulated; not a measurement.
{"material": "amorphous Ta₅₃La₂₁Si₁₈Ti₈ oxide", "nominal_atomic_percent": {"La": 6.65, "O": 68.35, "Si": 5.7, "Ta": 16.77, "Ti": 2.53}, "how_its_cells_were_made": "The learned potential PET-MAD-S 1.6 cooled 6 melts of about 100 atoms (starting temperature 4000 to 4400 K) at 88 to 96 K/ps, with its pressure corrected to DFT's, to 45% of their starting temperature, and then to 300 K in a few ps. VASP, in r²SCAN+rVV10 without spin, then relaxed each glass's atoms and volume at 0 K. Springs kept the hot anions from pairing. So fast a quench leaves more disorder than a real glass has, and the composition may really crystallise or unmix.", "cell": "Number 3 of 5. One cell's values scatter about the glass's.", "atoms_in_the_cell": {"La": 7, "O": 69, "Si": 6, "Ta": 17, "Ti": 2}, "structure": {"method": "A learned potential's quench, last relaxed in r²SCAN+rVV10 by our DFT code.", "cubic_cell_side_angstrom": 11.52, "positions_angstrom": {"La": [[6.21, 2.89, 2.85], [9.08, 0.07, 6.08], [8.98, 4.49, 0.61], [10.68, 6.66, 3.57], [3.67, 7.3, 10.99], [0.04, 9.37, 1.0], [0.39, 1.03, 8.81]], "O": [[5.77, 3.71, 8.43], [10.94, 1.49, 10.95], [0.18, 10.74, 2.92], [4.66, 0.41, 1.9], [1.61, 5.28, 3.27], [11.08, 6.86, 1.09], [8.38, 3.52, 3.27], [0.26, 2.76, 7.18], [4.85, 9.58, 0.25], [4.57, 5.17, 10.39], [6.62, 7.24, 1.03], [1.06, 7.68, 10.39], [3.16, 3.52, 8.2], [10.29, 5.76, 10.21], [7.88, 10.27, 4.39], [1.71, 2.58, 10.46], [9.57, 3.38, 9.69], [7.2, 10.02, 1.47], [10.18, 6.31, 7.64], [4.56, 2.25, 6.52], [7.02, 0.76, 6.89], [9.73, 11.06, 1.12], [4.11, 7.65, 1.79], [2.13, 3.04, 1.94], [0.26, 0.81, 5.11], [8.74, 4.02, 7.16], [3.19, 0.11, 5.0], [10.44, 8.07, 5.61], [7.84, 8.76, 6.42], [10.78, 10.38, 6.99], [8.68, 6.0, 5.15], [0.71, 8.31, 7.6], [0.07, 10.22, 10.02], [9.52, 2.26, 5.42], [6.63, 3.86, 0.75], [8.75, 1.95, 0.74], [7.19, 2.13, 10.12], [4.65, 11.2, 7.96], [5.34, 10.2, 5.59], [3.31, 9.07, 9.26], [6.62, 4.04, 5.11], [9.52, 0.74, 8.69], [7.33, 8.0, 3.37], [5.28, 9.42, 3.32], [4.0, 4.03, 3.61], [5.64, 0.96, 4.37], [1.14, 9.53, 5.35], [11.02, 1.88, 2.07], [1.91, 5.29, 10.11], [1.19, 8.04, 2.96], [0.04, 4.14, 0.47], [4.41, 4.9, 6.42], [7.75, 6.42, 7.9], [8.69, 6.06, 2.25], [2.16, 6.23, 0.9], [10.65, 4.39, 4.78], [1.66, 3.03, 4.55], [4.46, 2.72, 10.82], [2.31, 9.47, 0.36], [3.64, 11.5, 10.37], [2.02, 10.9, 8.36], [8.86, 0.61, 3.12], [1.79, 0.61, 0.75], [2.77, 10.6, 2.79], [9.82, 8.77, 2.6], [3.63, 6.62, 4.26], [7.63, 4.97, 10.13], [6.16, 5.61, 3.09], [5.9, 7.12, 5.43]], "Si": [[11.46, 9.07, 6.37], [2.39, 3.83, 3.35], [4.59, 3.61, 7.37], [9.65, 1.07, 1.77], [3.53, 10.7, 8.97], [7.22, 6.65, 2.45]], "Ta": [[5.07, 5.54, 4.77], [11.48, 2.75, 5.41], [9.0, 5.15, 8.63], [9.04, 1.72, 10.19], [8.62, 10.17, 2.61], [3.11, 3.83, 10.02], [6.11, 3.73, 10.42], [0.37, 5.91, 11.21], [3.32, 11.0, 0.67], [0.81, 2.29, 0.69], [4.47, 11.11, 3.64], [5.34, 0.55, 6.38], [1.36, 11.02, 4.25], [1.25, 9.11, 9.19], [8.57, 4.01, 5.11], [2.57, 6.9, 2.65], [6.6, 8.85, 5.03]], "Ti": [[8.88, 7.11, 6.62], [5.74, 8.8, 1.55]]}}, "density": {"method": "The volume that VASP's r²SCAN+rVV10 gave after the learned potential's quench.", "known_error": "It was 4% from the measured density (root mean square) in 45 oxide glasses and dense films.", "g_per_cm3": 5.88}, "thermal_conductivity": {"method": "Calculated by the harmonic theory of Allen and Feldman, in r²SCAN+rVV10 without spin, by our plane-wave PAW DFT code. That relaxed the cell's atoms again at its volume, to 0.003 eV/Å, and found its force constants by perturbation theory, at 500 eV and Γ. They were interpolated to 4×4×4 wavevectors, with the long-ranged forces of the Born charges. A mode's diffusivity sums its couplings to the others by the heat flux, and we gave that sum's delta function a Gaussian's standard deviation of 1.1 meV, which is four spacings of the lower half of the modes. The modes have Bose–Einstein statistics, and the structure is frozen at every temperature. Anharmonicity, the long free paths of sound waves, any electrons' heat and a film's interfaces are left out.", "known_error": "It usually reads low, and it failed its check on films. For about 55 bulk oxide glasses at room temperature, it gave a median 0.8 of the measured value, and 0.65 to 1.1 for eight in ten. About a quarter of those were measured as diffusivities, which we multiplied by our own heat capacities. For 19 oxide and nitride films the median was 0.8 too, but that range was 0.5 to 1.6, and it predicted the changes between one laboratory's films no better than assuming none. In–Zn and In–Ga–Zn oxides read 0.45 to 0.75, and no oxide of Hf or Zr could be checked. Other temperatures are nearly unchecked, and the cold values can be much lower still, as Si₃N₄'s was at 100 K.", "at_300_k_w_per_m_k": 0.577, "along_x_y_and_z_at_300_k_w_per_m_k": [0.601, 0.572, 0.559], "by_temperature_w_per_m_k": {"100 K": 0.311, "150 K": 0.41, "200 K": 0.483, "250 K": 0.537, "300 K": 0.577, "400 K": 0.631, "500 K": 0.663, "600 K": 0.683}}, "dielectric_response": {"method": "Perturbation theory in r²SCAN+rVV10 by our DFT code, on a shifted 2×2×2 mesh, with the ions' part from the harmonic modes at Γ. One soft mode can dominate that part in a cell.", "known_error": "These weren't themselves checked against measurements. In 356 oxide cells both constants were a median 2% above those of a method in VASP, whose static constant erred by about 25% against measured oxides. That one was 1.6 to 1.8 times too high for five of nine films with much La or Zr, and only 0.4 to 0.6 of the four highest measured constants, those of Nb₂O₅, SrTa₂O₆, LaLuO₃ and a bismuth borate.", "electronic_dielectric_constant": 3.6, "static_dielectric_constant": 15.4, "mean_born_charges_e": {"La": 4.2, "O": -2.26, "Si": 3.74, "Ta": 5.6, "Ti": 4.4}}, "notes_on_the_results": {"remarks": ["One melt gave no relaxation. The relaxation stalled."]}, "run_times": ["r²SCAN+rVV10 relaxation, perturbation theory with a field and Allen–Feldman sums in our DFT code (101 atoms): 654 s on 16 vCPUs (AMD EPYC)."]}